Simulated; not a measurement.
{"material": "amorphous Al₀.₅Hf₀.₅O₁.₅N₀.₁₇ on GaN", "family": "amorphous insulators on GaN and silicon carbide", "design": {"channel": "GaN", "host": "Al", "guest": "Hf", "share": 0.5, "nitrogen": 0.1}, "what": "one periodic stack of amorphous Al₀.₅Hf₀.₅O₁.₅N₀.₁₇ and GaN(0001), with two interfaces", "formula": "Al22Ga120Hf22H18N128O74", "method": "Quenched from the melt with the learned potential PET-MAD, and partly relaxed in r²SCAN with the channel's inner planes held. The barriers use this stack's line-up, HSE06 edges for the channel, and dielectric-dependent PBE0 edges for the vibrating glass. The channel is two mirrored halves, whose backs are capped with hydrogen and face each other across a gap.", "check_against_measurements": {"summary": "Barriers for holes were compared with 18 photoemission values from three groups, mostly of simple oxides on GaN. A change of insulator within one group's values was 0.63 eV off, against 1.03 eV for predicting no change, but among the metal oxides alone it was hardly better than predicting no change. Barriers for electrons failed the same check (1.6 eV off, no better than no change), and oxynitrides, the interface's own dipole and the other properties are unchecked.", "properties": {"barrier for holes": {"bar": "missed, with an error in a change of 0.63 eV, where 0.5 was allowed and predicting no change gives 1.03", "least_change_taken_as_resolved": "0.65 eV"}}, "failed": {"barrier for electrons": "an error in a change of 1.63 eV, against a bar of 0.50 and 1.60 for predicting no change"}}, "known_limit": "Against 12 measured cases on GaN and SiC, ten of this method's conduction edges were within about 0.8 eV, as often high as low. MgO's was about 3 eV too low, and that of an oxide of Al and Ti 1.5 eV too high. So a change in the barrier for electrons between insulators was no better than predicting none.", "caveats": ["By our own rule, a cell is partly crystallised if its cations' strongest Bragg peak is over half a perfect crystal's. Glassy ones have 0.15 to 0.4 of it, and some lie between.", "The hybrid's gaps of these glasses can miss those of real films by about 2 eV either way. Silica's is 9.9 eV against a measured 8.9 (Afanas'ev and Stesmans, 2000), and MgO's barriers on GaN are 2.3 eV for holes and 0.1 for electrons, against a measured 1.2 and 2.8 (Supardan and colleagues, 2019)."], "against_photoemission": "This very pair wasn't compared. In the check's Al₂O₃ on GaN, the insulator's conduction edge over the channel's valence edge is 0.13 eV above the median of 3 series of measurements (whose values span 0.8 eV), and the barrier for holes is within 0.1 eV of the median of 2 series of measurements (whose values span 0.8 eV). In the check's Al₀.₆₄Ti₀.₃₆O₁.₆₈ on GaN, the insulator's conduction edge over the channel's valence edge is 1.55 eV above one group's measured value, and the barrier for holes is 0.66 eV above one group's measured value. In the check's HfO₂ on GaN, the barrier for holes is 0.31 eV above the median of 2 series of measurements (whose values span 1.3 eV). Nitrogen moves the valence edge, and this design may miss by another amount.", "quench_ps": 13.8, "partly_crystallised": false, "strongest_bragg_peak_of_the_cations": 0.408, "barriers_ev": {"electrons": 2.45, "holes": 0.146}, "r2scan_gap_at_one_k_point_ev": 1.902, "largest_force_left_ev_angstrom": 0.121, "structure_from_learned_potential": {"lattice_angstrom": [[9.567, 5.524, 0.0], [-9.567, 5.524, 0.0], [0.0, 0.0, 46.2]], "sites_fractional": [["Ga", 0.0006, 0.5046, 0.6083], ["Ga", 0.1589, 0.8304, 0.6077], ["Ga", 0.0016, 0.9999, 0.6068], ["Ga", 0.165, 0.3315, 0.6065], ["Ga", 0.3311, 0.6685, 0.6086], ["Ga", 0.3339, 0.1707, 0.6089], ["Ga", 0.4972, 0.5064, 0.6046], ["Ga", 0.6651, 0.8344, 0.6044], ["Ga", 0.4965, 0.9988, 0.6077], ["Ga", 0.6654, 0.3407, 0.6081], ["Ga", 0.8298, 0.6732, 0.6063], ["Ga", 0.8285, 0.1709, 0.6072], ["N", 0.1648, 0.6673, 0.5934], ["N", 0.3295, 0.0006, 0.5956], ["N", 0.1679, 0.1676, 0.5933], ["N", 0.3272, 0.5007, 0.5931], ["N", 0.4965, 0.8349, 0.5926], ["N", 0.4987, 0.3363, 0.5937], ["N", 0.6635, 0.6683, 0.591], ["N", 0.8353, 0.0062, 0.5944], ["N", 0.6612, 0.1704, 0.5943], ["N", 0.8337, 0.5028, 0.5944], ["N", 0.9984, 0.8349, 0.5919], ["N", 0.9981, 0.3356, 0.5944], ["Ga", 0.1666, 0.6667, 0.5513], ["Ga", 0.3325, 1.0, 0.552], ["Ga", 0.1673, 0.1667, 0.5511], ["Ga", 0.3323, 0.5005, 0.5509], ["Ga", 0.4987, 0.8331, 0.5509], ["Ga", 0.4998, 0.3332, 0.5512], ["Ga", 0.6667, 0.6667, 0.5498], ["Ga", 0.8343, 0.0012, 0.5512], ["Ga", 0.6656, 0.1671, 0.5514], ["Ga", 0.8337, 0.5003, 0.5515], ["Ga", 0.0001, 0.8334, 0.5506], ["Ga", 1.0, 0.3341, 0.5514], ["N", 0.0, 0.5, 0.5372], ["N", 0.1667, 0.8333, 0.5372], ["N", 0.0, 0.0, 0.5372], ["N", 0.1667, 0.3333, 0.5372], ["N", 0.3333, 0.6667, 0.5372], ["N", 0.3333, 0.1667, 0.5372], ["N", 0.5, 0.5, 0.5372], ["N", 0.6667, 0.8333, 0.5372], ["N", 0.5, 0.0, 0.5372], ["N", 0.6667, 0.3333, 0.5372], ["N", 0.8333, 0.6667, 0.5372], ["N", 0.8333, 0.1667, 0.5372], ["Ga", 0.0, 0.5, 0.4949], ["Ga", 0.1667, 0.8333, 0.4949], ["Ga", 0.0, 0.0, 0.4949], ["Ga", 0.1667, 0.3333, 0.4949], ["Ga", 0.3333, 0.6667, 0.4949], ["Ga", 0.3333, 0.1667, 0.4949], ["Ga", 0.5, 0.5, 0.4949], ["Ga", 0.6667, 0.8333, 0.4949], ["Ga", 0.5, 0.0, 0.4949], ["Ga", 0.6667, 0.3333, 0.4949], ["Ga", 0.8333, 0.6667, 0.4949], ["Ga", 0.8333, 0.1667, 0.4949], ["N", 0.1667, 0.6667, 0.481], ["N", 0.3333, 1.0, 0.481], ["N", 0.1667, 0.1667, 0.481], ["N", 0.3333, 0.5, 0.481], ["N", 0.5, 0.8333, 0.481], ["N", 0.5, 0.3333, 0.481], ["N", 0.6667, 0.6667, 0.481], ["N", 0.8333, 1.0, 0.481], ["N", 0.6667, 0.1667, 0.481], ["N", 0.8333, 0.5, 0.481], ["N", 0.0, 0.8333, 0.481], ["N", 1.0, 0.3333, 0.481], ["Ga", 0.1667, 0.6667, 0.4387], ["Ga", 0.3333, 1.0, 0.4387], ["Ga", 0.1667, 0.1667, 0.4387], ["Ga", 0.3333, 0.5, 0.4387], ["Ga", 0.5, 0.8333, 0.4387], ["Ga", 0.5, 0.3333, 0.4387], ["Ga", 0.6667, 0.6667, 0.4387], ["Ga", 0.8333, 1.0, 0.4387], ["Ga", 0.6667, 0.1667, 0.4387], ["Ga", 0.8333, 0.5, 0.4387], ["Ga", 0.0, 0.8333, 0.4387], ["Ga", 1.0, 0.3333, 0.4387], ["N", 0.0, 0.5, 0.4248], ["N", 0.1667, 0.8333, 0.4248], ["N", 0.0, 0.0, 0.4248], ["N", 0.1667, 0.3333, 0.4248], ["N", 0.3333, 0.6667, 0.4248], ["N", 0.3333, 0.1667, 0.4248], ["N", 0.5, 0.5, 0.4248], ["N", 0.6667, 0.8333, 0.4248], ["N", 0.5, 0.0, 0.4248], ["N", 0.6667, 0.3333, 0.4248], ["N", 0.8333, 0.6667, 0.4248], ["N", 0.8333, 0.1667, 0.4248], ["Ga", 0.0, 0.5, 0.3824], ["Ga", 0.1667, 0.8333, 0.3824], ["Ga", 0.0, 0.0, 0.3824], ["Ga", 0.1667, 0.3333, 0.3824], ["Ga", 0.3333, 0.6667, 0.3824], ["Ga", 0.3333, 0.1667, 0.3824], ["Ga", 0.5, 0.5, 0.3824], ["Ga", 0.6667, 0.8333, 0.3824], ["Ga", 0.5, 0.0, 0.3824], ["Ga", 0.6667, 0.3333, 0.3824], ["Ga", 0.8333, 0.6667, 0.3824], ["Ga", 0.8333, 0.1667, 0.3824], ["N", 0.1667, 0.6667, 0.3686], ["N", 0.3333, 1.0, 0.3686], ["N", 0.1667, 0.1667, 0.3686], ["N", 0.3333, 0.5, 0.3686], ["N", 0.5, 0.8333, 0.3686], ["N", 0.5, 0.3333, 0.3686], ["N", 0.6667, 0.6667, 0.3686], ["N", 0.8333, 1.0, 0.3686], ["N", 0.6667, 0.1667, 0.3686], ["N", 0.8333, 0.5, 0.3686], ["N", 0.0, 0.8333, 0.3686], ["N", 1.0, 0.3333, 0.3686], ["H", 0.3333, 1.0, 0.3465], ["H", 0.1667, 0.1667, 0.3465], ["H", 0.3333, 0.5, 0.3465], ["H", 0.5, 0.8333, 0.3465], ["H", 0.6667, 0.6667, 0.3465], ["H", 0.6667, 0.1667, 0.3465], ["H", 0.8333, 0.5, 0.3465], ["H", 0.0, 0.8333, 0.3465], ["H", 1.0, 0.3333, 0.3465], ["Ga", 0.9999, 0.496, 0.997], ["Ga", 0.1769, 0.8332, 0.996], ["Ga", 0.0073, 0.0007, 0.0037], ["Ga", 0.1659, 0.3321, 0.9992], ["Ga", 0.3444, 0.6718, 0.997], ["Ga", 0.3338, 0.1699, 0.0008], ["Ga", 0.5039, 0.5014, 0.0019], ["Ga", 0.6736, 0.8342, 0.0012], ["Ga", 0.5043, 0.003, 0.001], ["Ga", 0.6672, 0.3354, 0.0007], ["Ga", 0.8391, 0.6657, 0.0036], ["Ga", 0.8353, 0.1676, 0.0029], ["N", 0.1708, 0.6629, 0.0109], ["N", 0.3354, 0.0024, 0.0131], ["N", 0.1691, 0.1703, 0.0151], ["N", 0.3341, 0.5009, 0.0122], ["N", 0.506, 0.8358, 0.0138], ["N", 0.501, 0.3344, 0.0149], ["N", 0.6706, 0.6665, 0.0154], ["N", 0.8377, 0.0004, 0.0146], ["N", 0.668, 0.1693, 0.0153], ["N", 0.8378, 0.4979, 0.0143], ["N", 0.0104, 0.8329, 0.0143], ["N", 0.0035, 0.3359, 0.014], ["Ga", 0.167, 0.666, 0.0545], ["Ga", 0.3327, 0.9997, 0.0557], ["Ga", 0.1676, 0.1681, 0.0569], ["Ga", 0.3328, 0.5005, 0.0555], ["Ga", 0.5002, 0.8332, 0.0562], ["Ga", 0.5003, 0.3333, 0.0567], ["Ga", 0.6669, 0.6665, 0.0572], ["Ga", 0.8334, 0.9998, 0.057], ["Ga", 0.6662, 0.167, 0.0568], ["Ga", 0.8344, 0.4988, 0.0564], ["Ga", 0.0026, 0.8331, 0.0565], ["Ga", 0.0012, 0.335, 0.0561], ["N", 0.0, 0.5, 0.0701], ["N", 0.1667, 0.8333, 0.0701], ["N", 0.0, 0.0, 0.0701], ["N", 0.1667, 0.3333, 0.0701], ["N", 0.3333, 0.6667, 0.0701], ["N", 0.3333, 0.1667, 0.0701], ["N", 0.5, 0.5, 0.0701], ["N", 0.6667, 0.8333, 0.0701], ["N", 0.5, 0.0, 0.0701], ["N", 0.6667, 0.3333, 0.0701], ["N", 0.8333, 0.6667, 0.0701], ["N", 0.8333, 0.1667, 0.0701], ["Ga", 0.0, 0.5, 0.1124], ["Ga", 0.1667, 0.8333, 0.1124], ["Ga", 0.0, 0.0, 0.1124], ["Ga", 0.1667, 0.3333, 0.1124], ["Ga", 0.3333, 0.6667, 0.1124], ["Ga", 0.3333, 0.1667, 0.1124], ["Ga", 0.5, 0.5, 0.1124], ["Ga", 0.6667, 0.8333, 0.1124], ["Ga", 0.5, 0.0, 0.1124], ["Ga", 0.6667, 0.3333, 0.1124], ["Ga", 0.8333, 0.6667, 0.1124], ["Ga", 0.8333, 0.1667, 0.1124], ["N", 0.1667, 0.6667, 0.1263], ["N", 0.3333, 1.0, 0.1263], ["N", 0.1667, 0.1667, 0.1263], ["N", 0.3333, 0.5, 0.1263], ["N", 0.5, 0.8333, 0.1263], ["N", 0.5, 0.3333, 0.1263], ["N", 0.6667, 0.6667, 0.1263], ["N", 0.8333, 1.0, 0.1263], ["N", 0.6667, 0.1667, 0.1263], ["N", 0.8333, 0.5, 0.1263], ["N", 0.0, 0.8333, 0.1263], ["N", 1.0, 0.3333, 0.1263], ["Ga", 0.1667, 0.6667, 0.1686], ["Ga", 0.3333, 1.0, 0.1686], ["Ga", 0.1667, 0.1667, 0.1686], ["Ga", 0.3333, 0.5, 0.1686], ["Ga", 0.5, 0.8333, 0.1686], ["Ga", 0.5, 0.3333, 0.1686], ["Ga", 0.6667, 0.6667, 0.1686], ["Ga", 0.8333, 1.0, 0.1686], ["Ga", 0.6667, 0.1667, 0.1686], ["Ga", 0.8333, 0.5, 0.1686], ["Ga", 0.0, 0.8333, 0.1686], ["Ga", 1.0, 0.3333, 0.1686], ["N", 0.0, 0.5, 0.1825], ["N", 0.1667, 0.8333, 0.1825], ["N", 0.0, 0.0, 0.1825], ["N", 0.1667, 0.3333, 0.1825], ["N", 0.3333, 0.6667, 0.1825], ["N", 0.3333, 0.1667, 0.1825], ["N", 0.5, 0.5, 0.1825], ["N", 0.6667, 0.8333, 0.1825], ["N", 0.5, 0.0, 0.1825], ["N", 0.6667, 0.3333, 0.1825], ["N", 0.8333, 0.6667, 0.1825], ["N", 0.8333, 0.1667, 0.1825], ["Ga", 0.0, 0.5, 0.2249], ["Ga", 0.1667, 0.8333, 0.2249], ["Ga", 0.0, 0.0, 0.2249], ["Ga", 0.1667, 0.3333, 0.2249], ["Ga", 0.3333, 0.6667, 0.2249], ["Ga", 0.3333, 0.1667, 0.2249], ["Ga", 0.5, 0.5, 0.2249], ["Ga", 0.6667, 0.8333, 0.2249], ["Ga", 0.5, 0.0, 0.2249], ["Ga", 0.6667, 0.3333, 0.2249], ["Ga", 0.8333, 0.6667, 0.2249], ["Ga", 0.8333, 0.1667, 0.2249], ["N", 0.1667, 0.6667, 0.2387], ["N", 0.3333, 1.0, 0.2387], ["N", 0.1667, 0.1667, 0.2387], ["N", 0.3333, 0.5, 0.2387], ["N", 0.5, 0.8333, 0.2387], ["N", 0.5, 0.3333, 0.2387], ["N", 0.6667, 0.6667, 0.2387], ["N", 0.8333, 1.0, 0.2387], ["N", 0.6667, 0.1667, 0.2387], ["N", 0.8333, 0.5, 0.2387], ["N", 0.0, 0.8333, 0.2387], ["N", 1.0, 0.3333, 0.2387], ["H", 0.3333, 1.0, 0.2608], ["H", 0.1667, 0.1667, 0.2608], ["H", 0.3333, 0.5, 0.2608], ["H", 0.5, 0.8333, 0.2608], ["H", 0.6667, 0.6667, 0.2608], ["H", 0.6667, 0.1667, 0.2608], ["H", 0.8333, 0.5, 0.2608], ["H", 0.0, 0.8333, 0.2608], ["H", 1.0, 0.3333, 0.2608], ["O", 0.3428, 0.5008, 0.7388], ["O", 0.5105, 0.6827, 0.6868], ["Al", 0.8253, 0.5066, 0.9453], ["O", 0.6454, 0.5257, 0.6883], ["Hf", 0.3041, 0.4828, 0.8121], ["N", 0.6559, 0.3396, 0.9592], ["O", 0.9202, 0.6572, 0.6932], ["Al", 0.4935, 0.3445, 0.9467], ["O", 0.2028, 0.9679, 0.8649], ["O", 0.9545, 0.3765, 0.7659], ["Hf", 0.7791, 0.6528, 0.7249], ["O", 0.2115, 0.745, 0.6998], ["O", 0.5758, 0.9104, 0.9075], ["Hf", 0.5227, 0.7602, 0.8775], ["Hf", 0.1607, 0.1455, 0.6747], ["Al", 0.6643, 0.6921, 0.6664], ["O", 0.6586, 0.371, 0.6497], ["O", 0.2309, 0.0908, 0.7906], ["O", 0.5772, 0.6548, 0.9079], ["Al", 0.9964, 0.3204, 0.7995], ["O", 0.0417, 0.9897, 0.6456], ["Al", 0.6685, 0.1806, 0.9486], ["O", 0.6349, 0.8736, 0.8012], ["O", 0.1892, 0.4743, 0.692], ["O", 0.3189, 0.6994, 0.9004], ["O", 0.0803, 0.6501, 0.8612], ["O", 0.7562, 0.2189, 0.9148], ["Hf", 0.1207, 0.3904, 0.7374], ["O", 0.9028, 0.8143, 0.7505], ["O", 0.1231, 0.8422, 0.8148], ["O", 0.0188, 0.9883, 0.9635], ["O", 0.3477, 0.2326, 0.8479], ["O", 0.1481, 0.3047, 0.6472], ["O", 0.8166, 0.2077, 0.6475], ["Al", 0.8174, 0.9818, 0.6995], ["O", 0.4763, 0.1982, 0.7991], ["O", 0.0128, 0.5053, 0.6509], ["O", 0.4292, 0.2757, 0.7399], ["O", 0.4566, 0.4482, 0.808], ["O", 0.9602, 0.466, 0.9562], ["Hf", 0.0042, 0.3297, 0.6715], ["O", 0.5184, 0.8292, 0.7452], ["Al", 0.6633, 0.1216, 0.6687], ["Al", 0.511, 0.8219, 0.6634], ["O", 0.1224, 0.7869, 0.647], ["O", 0.4162, 0.7069, 0.958], ["O", 0.1242, 0.2942, 0.9595], ["Al", 0.5465, 0.6685, 0.9448], ["N", 0.5288, 0.1585, 0.8537], ["Hf", 0.7579, 0.8777, 0.7676], ["N", 0.6241, 0.1507, 0.7618], ["Al", 0.0793, 0.7958, 0.8509], ["O", 0.8791, 0.8449, 0.9137], ["Al", 0.3548, 0.5368, 0.6725], ["Al", 0.4645, 0.659, 0.7543], ["O", 0.649, 0.5245, 0.8565], ["Al", 0.1722, 0.6729, 0.6656], ["Hf", 0.3196, 0.0478, 0.8256], ["Hf", 0.6421, 0.1595, 0.8092], ["O", 0.8345, 0.1634, 0.8063], ["O", 0.964, 0.1247, 0.6835], ["Al", 0.499, 0.3766, 0.6641], ["O", 0.809, 0.5525, 0.9108], ["Al", 0.4582, 0.8073, 0.8152], ["O", 0.7953, 0.0187, 0.736], ["Hf", 0.3798, 0.1616, 0.887], ["O", 0.6791, 0.2067, 0.702], ["Al", 0.144, 0.1497, 0.9438], ["Hf", 0.0251, 0.9902, 0.8875], ["Hf", 0.3918, 0.111, 0.7599], ["Hf", 0.0555, 0.9114, 0.7824], ["Al", 0.3437, 0.3517, 0.7255], ["N", 0.3307, 0.6754, 0.6496], ["O", 0.5276, 0.0194, 0.9611], ["O", 0.5736, 0.9313, 0.8492], ["Hf", 0.7854, 0.3234, 0.7399], ["O", 0.3246, 0.2131, 0.9618], ["O", 0.514, 0.507, 0.9609], ["O", 0.7972, 0.8158, 0.6938], ["O", 0.9965, 0.1309, 0.9177], ["Hf", 0.6246, 0.086, 0.8818], ["O", 0.1991, 0.095, 0.9119], ["Al", 0.994, 0.8195, 0.6662], ["O", 0.362, 0.3673, 0.6877], ["O", 0.4767, 0.329, 0.9099], ["O", 0.7675, 0.4866, 0.7423], ["N", 0.9042, 0.9455, 0.7998], ["O", 0.0569, 0.3788, 0.8927], ["O", 0.4175, 0.9449, 0.808], ["O", 0.1936, 0.928, 0.7497], ["O", 0.6495, 0.8196, 0.6436], ["O", 0.4923, 0.5172, 0.645], ["O", 0.3516, 0.2069, 0.6493], ["O", 0.7185, 0.8182, 0.8622], ["Hf", 0.3853, 0.8583, 0.9323], ["O", 0.8162, 0.1746, 0.9638], ["Al", 0.793, 0.5392, 0.6669], ["O", 0.6523, 0.9697, 0.6878], ["Hf", 0.5525, 0.3666, 0.8308], ["N", 0.0973, 0.3942, 0.8346], ["O", 0.8095, 0.1542, 0.8613], ["O", 0.3799, 0.6579, 0.7876], ["O", 0.7035, 0.8058, 0.9619], ["O", 0.407, 0.0117, 0.7205], ["Hf", 0.1855, 0.5641, 0.8688], ["Al", 0.2239, 0.894, 0.7138], ["Al", 0.8705, 0.8311, 0.9504], ["O", 0.9466, 0.3435, 0.7122], ["O", 0.7232, 0.3564, 0.8152], ["O", 0.6332, 0.6736, 0.7524], ["O", 0.9379, 0.7991, 0.8648], ["O", 0.1571, 0.3586, 0.7806], ["N", 0.3719, 0.6514, 0.844], ["N", 0.8211, 0.6906, 0.6459], ["Al", 0.994, 0.2587, 0.8618], ["O", 0.5191, 0.9916, 0.6481], ["O", 0.2326, 0.8322, 0.9584], ["Hf", 0.7549, 0.6605, 0.886], ["O", 0.1576, 0.2412, 0.7239], ["Hf", 0.963, 0.2823, 0.9317], ["Hf", 0.7963, 0.9795, 0.8329], ["Hf", 0.5831, 0.0107, 0.729], ["O", 0.8589, 0.6708, 0.9633], ["O", 0.4396, 0.0378, 0.9082], ["O", 0.9993, 0.0988, 0.8564], ["O", 0.1321, 0.9612, 0.6923]]}, "structure_after_r2scan": {"lattice_angstrom": [[9.567, 5.524, 0.0], [-9.567, 5.524, 0.0], [0.0, 0.0, 46.2]], "sites_fractional": [["Ga", 0.0009, 0.5037, 0.6081], ["Ga", 0.1586, 0.8299, 0.6077], ["Ga", 0.0019, 0.9994, 0.6072], ["Ga", 0.1645, 0.3302, 0.6067], ["Ga", 0.3311, 0.6681, 0.6085], ["Ga", 0.3336, 0.1701, 0.6091], ["Ga", 0.4969, 0.5056, 0.6046], ["Ga", 0.6648, 0.8335, 0.6044], ["Ga", 0.4967, 0.9982, 0.6077], ["Ga", 0.6653, 0.3402, 0.6081], ["Ga", 0.8297, 0.6725, 0.6064], ["Ga", 0.8281, 0.1703, 0.6073], ["N", 0.1649, 0.6671, 0.5933], ["N", 0.3295, 0.0001, 0.5956], ["N", 0.1678, 0.1668, 0.5933], ["N", 0.3268, 0.4997, 0.5931], ["N", 0.4968, 0.8347, 0.5925], ["N", 0.4986, 0.3359, 0.5936], ["N", 0.6631, 0.6676, 0.5909], ["N", 0.8352, 0.0057, 0.5945], ["N", 0.6612, 0.17, 0.5942], ["N", 0.8339, 0.5022, 0.5943], ["N", 0.9985, 0.8347, 0.5919], ["N", 0.9978, 0.3346, 0.5942], ["Ga", 0.1666, 0.6667, 0.5514], ["Ga", 0.3325, 1.0, 0.5522], ["Ga", 0.1673, 0.1666, 0.5513], ["Ga", 0.3321, 0.5004, 0.5511], ["Ga", 0.4987, 0.8331, 0.5509], ["Ga", 0.4998, 0.3332, 0.5513], ["Ga", 0.6666, 0.6666, 0.5499], ["Ga", 0.8344, 0.0012, 0.5515], ["Ga", 0.6655, 0.1671, 0.5515], ["Ga", 0.8338, 0.5003, 0.5516], ["Ga", 0.0001, 0.8335, 0.5507], ["Ga", 0.0, 0.3341, 0.5515], ["N", 0.0, 0.5, 0.5372], ["N", 0.1667, 0.8333, 0.5372], ["N", 0.0, 0.0, 0.5372], ["N", 0.1667, 0.3333, 0.5372], ["N", 0.3333, 0.6667, 0.5372], ["N", 0.3333, 0.1667, 0.5372], ["N", 0.5, 0.5, 0.5372], ["N", 0.6667, 0.8333, 0.5372], ["N", 0.5, 0.0, 0.5372], ["N", 0.6667, 0.3333, 0.5372], ["N", 0.8333, 0.6667, 0.5372], ["N", 0.8333, 0.1667, 0.5372], ["Ga", 0.0, 0.5, 0.4949], ["Ga", 0.1667, 0.8333, 0.4949], ["Ga", 0.0, 0.0, 0.4949], ["Ga", 0.1667, 0.3333, 0.4949], ["Ga", 0.3333, 0.6667, 0.4949], ["Ga", 0.3333, 0.1667, 0.4949], ["Ga", 0.5, 0.5, 0.4949], ["Ga", 0.6667, 0.8333, 0.4949], ["Ga", 0.5, 0.0, 0.4949], ["Ga", 0.6667, 0.3333, 0.4949], ["Ga", 0.8333, 0.6667, 0.4949], ["Ga", 0.8333, 0.1667, 0.4949], ["N", 0.1667, 0.6667, 0.481], ["N", 0.3333, 1.0, 0.481], ["N", 0.1667, 0.1667, 0.481], ["N", 0.3333, 0.5, 0.481], ["N", 0.5, 0.8333, 0.481], ["N", 0.5, 0.3333, 0.481], ["N", 0.6667, 0.6667, 0.481], ["N", 0.8333, 1.0, 0.481], ["N", 0.6667, 0.1667, 0.481], ["N", 0.8333, 0.5, 0.481], ["N", 0.0, 0.8333, 0.481], ["N", 1.0, 0.3333, 0.481], ["Ga", 0.1667, 0.6667, 0.4387], ["Ga", 0.3333, 1.0, 0.4387], ["Ga", 0.1667, 0.1667, 0.4387], ["Ga", 0.3333, 0.5, 0.4387], ["Ga", 0.5, 0.8333, 0.4387], ["Ga", 0.5, 0.3333, 0.4387], ["Ga", 0.6667, 0.6667, 0.4387], ["Ga", 0.8333, 1.0, 0.4387], ["Ga", 0.6667, 0.1667, 0.4387], ["Ga", 0.8333, 0.5, 0.4387], ["Ga", 0.0, 0.8333, 0.4387], ["Ga", 1.0, 0.3333, 0.4387], ["N", 0.0, 0.5, 0.4248], ["N", 0.1667, 0.8333, 0.4248], ["N", 0.0, 0.0, 0.4248], ["N", 0.1667, 0.3333, 0.4248], ["N", 0.3333, 0.6667, 0.4248], ["N", 0.3333, 0.1667, 0.4248], ["N", 0.5, 0.5, 0.4248], ["N", 0.6667, 0.8333, 0.4248], ["N", 0.5, 0.0, 0.4248], ["N", 0.6667, 0.3333, 0.4248], ["N", 0.8333, 0.6667, 0.4248], ["N", 0.8333, 0.1667, 0.4248], ["Ga", 0.0, 0.5, 0.3824], ["Ga", 0.1667, 0.8333, 0.3824], ["Ga", 0.0, 0.0, 0.3824], ["Ga", 0.1667, 0.3333, 0.3824], ["Ga", 0.3333, 0.6667, 0.3824], ["Ga", 0.3333, 0.1667, 0.3824], ["Ga", 0.5, 0.5, 0.3824], ["Ga", 0.6667, 0.8333, 0.3824], ["Ga", 0.5, 0.0, 0.3824], ["Ga", 0.6667, 0.3333, 0.3824], ["Ga", 0.8333, 0.6667, 0.3824], ["Ga", 0.8333, 0.1667, 0.3824], ["N", 0.1667, 0.6667, 0.3686], ["N", 0.3333, 1.0, 0.3686], ["N", 0.1667, 0.1667, 0.3686], ["N", 0.3333, 0.5, 0.3686], ["N", 0.5, 0.8333, 0.3686], ["N", 0.5, 0.3333, 0.3686], ["N", 0.6667, 0.6667, 0.3686], ["N", 0.8333, 1.0, 0.3686], ["N", 0.6667, 0.1667, 0.3686], ["N", 0.8333, 0.5, 0.3686], ["N", 0.0, 0.8333, 0.3686], ["N", 1.0, 0.3333, 0.3686], ["H", 0.3333, 1.0, 0.3465], ["H", 0.1667, 0.1667, 0.3465], ["H", 0.3333, 0.5, 0.3465], ["H", 0.5, 0.8333, 0.3465], ["H", 0.6667, 0.6667, 0.3465], ["H", 0.6667, 0.1667, 0.3465], ["H", 0.8333, 0.5, 0.3465], ["H", 0.0, 0.8333, 0.3465], ["H", 1.0, 0.3333, 0.3465], ["Ga", 0.9988, 0.4939, 0.9968], ["Ga", 0.1755, 0.8308, 0.9958], ["Ga", 0.0059, 0.9981, 0.0033], ["Ga", 0.1642, 0.3293, 0.9988], ["Ga", 0.3429, 0.6693, 0.9968], ["Ga", 0.3322, 0.1675, 0.0005], ["Ga", 0.5024, 0.4988, 0.0016], ["Ga", 0.6722, 0.8319, 0.0008], ["Ga", 0.5028, 0.0004, 0.0005], ["Ga", 0.6657, 0.3325, 0.0004], ["Ga", 0.8376, 0.6631, 0.0033], ["Ga", 0.8339, 0.1655, 0.0025], ["N", 0.1701, 0.661, 0.0109], ["N", 0.3344, 0.0003, 0.0129], ["N", 0.1677, 0.1679, 0.015], ["N", 0.3327, 0.4984, 0.0122], ["N", 0.505, 0.8336, 0.0136], ["N", 0.4998, 0.3322, 0.0148], ["N", 0.6693, 0.6643, 0.0153], ["N", 0.8366, 0.9983, 0.0144], ["N", 0.6666, 0.1667, 0.0151], ["N", 0.8364, 0.4956, 0.0143], ["N", 0.0089, 0.8305, 0.0142], ["N", 0.0023, 0.3338, 0.0138], ["Ga", 0.1669, 0.6656, 0.0544], ["Ga", 0.3328, 0.9996, 0.0555], ["Ga", 0.1674, 0.1679, 0.0567], ["Ga", 0.3325, 0.5001, 0.0553], ["Ga", 0.5002, 0.8332, 0.0559], ["Ga", 0.5001, 0.333, 0.0565], ["Ga", 0.6668, 0.6664, 0.057], ["Ga", 0.8333, 0.9997, 0.0567], ["Ga", 0.666, 0.1667, 0.0566], ["Ga", 0.8342, 0.4986, 0.0562], ["Ga", 0.0025, 0.8328, 0.0563], ["Ga", 0.0011, 0.3347, 0.0559], ["N", 0.0, 0.5, 0.0701], ["N", 0.1667, 0.8333, 0.0701], ["N", 0.0, 0.0, 0.0701], ["N", 0.1667, 0.3333, 0.0701], ["N", 0.3333, 0.6667, 0.0701], ["N", 0.3333, 0.1667, 0.0701], ["N", 0.5, 0.5, 0.0701], ["N", 0.6667, 0.8333, 0.0701], ["N", 0.5, 0.0, 0.0701], ["N", 0.6667, 0.3333, 0.0701], ["N", 0.8333, 0.6667, 0.0701], ["N", 0.8333, 0.1667, 0.0701], ["Ga", 0.0, 0.5, 0.1124], ["Ga", 0.1667, 0.8333, 0.1124], ["Ga", 0.0, 0.0, 0.1124], ["Ga", 0.1667, 0.3333, 0.1124], ["Ga", 0.3333, 0.6667, 0.1124], ["Ga", 0.3333, 0.1667, 0.1124], ["Ga", 0.5, 0.5, 0.1124], ["Ga", 0.6667, 0.8333, 0.1124], ["Ga", 0.5, 0.0, 0.1124], ["Ga", 0.6667, 0.3333, 0.1124], ["Ga", 0.8333, 0.6667, 0.1124], ["Ga", 0.8333, 0.1667, 0.1124], ["N", 0.1667, 0.6667, 0.1263], ["N", 0.3333, 1.0, 0.1263], ["N", 0.1667, 0.1667, 0.1263], ["N", 0.3333, 0.5, 0.1263], ["N", 0.5, 0.8333, 0.1263], ["N", 0.5, 0.3333, 0.1263], ["N", 0.6667, 0.6667, 0.1263], ["N", 0.8333, 1.0, 0.1263], ["N", 0.6667, 0.1667, 0.1263], ["N", 0.8333, 0.5, 0.1263], ["N", 0.0, 0.8333, 0.1263], ["N", 1.0, 0.3333, 0.1263], ["Ga", 0.1667, 0.6667, 0.1686], ["Ga", 0.3333, 1.0, 0.1686], ["Ga", 0.1667, 0.1667, 0.1686], ["Ga", 0.3333, 0.5, 0.1686], ["Ga", 0.5, 0.8333, 0.1686], ["Ga", 0.5, 0.3333, 0.1686], ["Ga", 0.6667, 0.6667, 0.1686], ["Ga", 0.8333, 1.0, 0.1686], ["Ga", 0.6667, 0.1667, 0.1686], ["Ga", 0.8333, 0.5, 0.1686], ["Ga", 0.0, 0.8333, 0.1686], ["Ga", 1.0, 0.3333, 0.1686], ["N", 0.0, 0.5, 0.1825], ["N", 0.1667, 0.8333, 0.1825], ["N", 0.0, 0.0, 0.1825], ["N", 0.1667, 0.3333, 0.1825], ["N", 0.3333, 0.6667, 0.1825], ["N", 0.3333, 0.1667, 0.1825], ["N", 0.5, 0.5, 0.1825], ["N", 0.6667, 0.8333, 0.1825], ["N", 0.5, 0.0, 0.1825], ["N", 0.6667, 0.3333, 0.1825], ["N", 0.8333, 0.6667, 0.1825], ["N", 0.8333, 0.1667, 0.1825], ["Ga", 0.0, 0.5, 0.2249], ["Ga", 0.1667, 0.8333, 0.2249], ["Ga", 0.0, 0.0, 0.2249], ["Ga", 0.1667, 0.3333, 0.2249], ["Ga", 0.3333, 0.6667, 0.2249], ["Ga", 0.3333, 0.1667, 0.2249], ["Ga", 0.5, 0.5, 0.2249], ["Ga", 0.6667, 0.8333, 0.2249], ["Ga", 0.5, 0.0, 0.2249], ["Ga", 0.6667, 0.3333, 0.2249], ["Ga", 0.8333, 0.6667, 0.2249], ["Ga", 0.8333, 0.1667, 0.2249], ["N", 0.1667, 0.6667, 0.2387], ["N", 0.3333, 1.0, 0.2387], ["N", 0.1667, 0.1667, 0.2387], ["N", 0.3333, 0.5, 0.2387], ["N", 0.5, 0.8333, 0.2387], ["N", 0.5, 0.3333, 0.2387], ["N", 0.6667, 0.6667, 0.2387], ["N", 0.8333, 1.0, 0.2387], ["N", 0.6667, 0.1667, 0.2387], ["N", 0.8333, 0.5, 0.2387], ["N", 0.0, 0.8333, 0.2387], ["N", 1.0, 0.3333, 0.2387], ["H", 0.3333, 1.0, 0.2608], ["H", 0.1667, 0.1667, 0.2608], ["H", 0.3333, 0.5, 0.2608], ["H", 0.5, 0.8333, 0.2608], ["H", 0.6667, 0.6667, 0.2608], ["H", 0.6667, 0.1667, 0.2608], ["H", 0.8333, 0.5, 0.2608], ["H", 0.0, 0.8333, 0.2608], ["H", 1.0, 0.3333, 0.2608], ["O", 0.3395, 0.496, 0.7386], ["O", 0.5088, 0.6809, 0.6867], ["Al", 0.8235, 0.502, 0.945], ["O", 0.6431, 0.5245, 0.6882], ["Hf", 0.2999, 0.4754, 0.8113], ["N", 0.6536, 0.3347, 0.9589], ["O", 0.9192, 0.6554, 0.6928], ["Al", 0.4908, 0.3399, 0.9463], ["O", 0.1984, 0.961, 0.8648], ["O", 0.953, 0.3721, 0.7657], ["Hf", 0.7776, 0.6503, 0.7251], ["O", 0.2074, 0.7404, 0.6996], ["O", 0.5703, 0.9024, 0.9076], ["Hf", 0.5173, 0.7516, 0.8774], ["Hf", 0.1597, 0.145, 0.6757], ["Al", 0.6625, 0.6909, 0.6665], ["O", 0.6578, 0.3723, 0.6492], ["O", 0.2283, 0.0869, 0.7901], ["O", 0.5738, 0.6478, 0.9078], ["Al", 0.993, 0.3108, 0.7988], ["O", 0.0406, 0.9889, 0.6458], ["Al", 0.6659, 0.1749, 0.9481], ["O", 0.6301, 0.8625, 0.8015], ["O", 0.1873, 0.4703, 0.6918], ["O", 0.3143, 0.6915, 0.9001], ["O", 0.0831, 0.6463, 0.8596], ["O", 0.7525, 0.2103, 0.9143], ["Hf", 0.117, 0.3824, 0.7373], ["O", 0.8997, 0.8134, 0.75], ["O", 0.1198, 0.8394, 0.8143], ["O", 0.0166, 0.9833, 0.9633], ["O", 0.3444, 0.2277, 0.8479], ["O", 0.1468, 0.302, 0.647], ["O", 0.8148, 0.2065, 0.6473], ["Al", 0.8161, 0.9794, 0.6996], ["O", 0.4727, 0.1914, 0.7988], ["O", 0.0143, 0.5034, 0.6501], ["O", 0.4281, 0.2702, 0.739], ["O", 0.4531, 0.4422, 0.8073], ["O", 0.9582, 0.4623, 0.9564], ["Hf", 0.0032, 0.3282, 0.6715], ["O", 0.5214, 0.8272, 0.7458], ["Al", 0.6623, 0.1183, 0.6688], ["Al", 0.5092, 0.8199, 0.6636], ["O", 0.1202, 0.7851, 0.6467], ["O", 0.4137, 0.7013, 0.9579], ["O", 0.1215, 0.2885, 0.9593], ["Al", 0.5441, 0.6636, 0.9445], ["N", 0.523, 0.1503, 0.8532], ["Hf", 0.7533, 0.8723, 0.7672], ["N", 0.6213, 0.1475, 0.7615], ["Al", 0.0763, 0.7901, 0.8503], ["O", 0.8758, 0.8381, 0.9134], ["Al", 0.3532, 0.5352, 0.6726], ["Al", 0.4614, 0.6544, 0.7541], ["O", 0.6441, 0.5156, 0.8566], ["Al", 0.1702, 0.6712, 0.6653], ["Hf", 0.3161, 0.0409, 0.8252], ["Hf", 0.6404, 0.1555, 0.8095], ["O", 0.8309, 0.1547, 0.8051], ["O", 0.9612, 0.1221, 0.6831], ["Al", 0.498, 0.3756, 0.664], ["O", 0.8053, 0.5453, 0.9106], ["Al", 0.4536, 0.7988, 0.8152], ["O", 0.7949, 0.0171, 0.7359], ["Hf", 0.3753, 0.1561, 0.8866], ["O", 0.6779, 0.2038, 0.7018], ["Al", 0.1406, 0.1441, 0.9434], ["Hf", 0.0213, 0.9821, 0.8871], ["Hf", 0.389, 0.1058, 0.7595], ["Hf", 0.0528, 0.909, 0.7821], ["Al", 0.3442, 0.349, 0.7252], ["N", 0.3294, 0.6741, 0.6494], ["O", 0.5251, 0.0144, 0.9607], ["O", 0.5666, 0.9204, 0.8494], ["Hf", 0.784, 0.32, 0.7398], ["O", 0.322, 0.2084, 0.9616], ["O", 0.5119, 0.5024, 0.9608], ["O", 0.7969, 0.8143, 0.6934], ["O", 0.9921, 0.1233, 0.9177], ["Hf", 0.6187, 0.0775, 0.8811], ["O", 0.1952, 0.0894, 0.9117], ["Al", 0.9918, 0.8185, 0.6663], ["O", 0.3618, 0.3672, 0.6874], ["O", 0.4726, 0.3236, 0.9096], ["O", 0.7683, 0.4845, 0.7417], ["N", 0.8981, 0.937, 0.7998], ["O", 0.0494, 0.369, 0.892], ["O", 0.4141, 0.9372, 0.8081], ["O", 0.1909, 0.9224, 0.7495], ["O", 0.6458, 0.8162, 0.6434], ["O", 0.4915, 0.516, 0.6448], ["O", 0.3514, 0.2062, 0.6492], ["O", 0.7127, 0.808, 0.862], ["Hf", 0.3813, 0.8518, 0.9314], ["O", 0.8135, 0.1703, 0.9636], ["Al", 0.7905, 0.5386, 0.6671], ["O", 0.6511, 0.9667, 0.6876], ["Hf", 0.5486, 0.3604, 0.8302], ["N", 0.0933, 0.386, 0.8338], ["O", 0.8019, 0.1485, 0.8598], ["O", 0.3743, 0.6511, 0.7871], ["O", 0.7014, 0.801, 0.9617], ["O", 0.4044, 0.0044, 0.7202], ["Hf", 0.1815, 0.5549, 0.8682], ["Al", 0.2211, 0.8895, 0.7137], ["Al", 0.8681, 0.8263, 0.9499], ["O", 0.9448, 0.3389, 0.712], ["O", 0.7211, 0.352, 0.8148], ["O", 0.6289, 0.6667, 0.7516], ["O", 0.9342, 0.7901, 0.8646], ["O", 0.1523, 0.3463, 0.7798], ["N", 0.3675, 0.641, 0.8437], ["N", 0.8189, 0.6896, 0.6458], ["Al", 0.9867, 0.251, 0.8609], ["O", 0.5188, 0.99, 0.6479], ["O", 0.2304, 0.8273, 0.9583], ["Hf", 0.7509, 0.6529, 0.8856], ["O", 0.1583, 0.2355, 0.7224], ["Hf", 0.9592, 0.2746, 0.9309], ["Hf", 0.7904, 0.969, 0.8326], ["Hf", 0.5818, 0.0075, 0.7291], ["O", 0.8567, 0.6663, 0.9631], ["O", 0.4337, 0.0302, 0.9076], ["O", 0.9914, 0.0901, 0.8567], ["O", 0.1309, 0.9587, 0.6922]]}, "definitions": "The barrier for holes is the channel's valence edge less the insulator's, and that for electrons is the insulator's conduction edge less the channel's. By our own rule, the glass's valence edge passes over one filled level for every 20 anions, which in oxides usually puts it 0.2 to 0.7 eV under the highest, and with nitrogen can put it further. Its conduction edge passes over up to as many empty levels that are spread over fewer than ten atoms.", "run_times": ["r²SCAN and HSE06 on the channel's crystal (4 atoms): 11 s on 16 vCPUs (Intel Xeon).", "melt, quench and vibrations of the glass with PET-MAD, 6 runs (112 atoms): 1,191 to 1,265 s each on 4 vCPUs (Intel Xeon).", "r²SCAN relaxation of the glass in the DFT code, 6 runs (112 atoms): 150 to 450 s each on 16 vCPUs (AMD EPYC).", "levels of the glass in the DFT code, once with HSE06 and twice with dielectric-dependent PBE0, 6 runs (112 atoms): 351 to 1,227 s each on 16 vCPUs (AMD EPYC, Intel Xeon).", "melt and quench of the insulator on the channel with PET-MAD, 10 runs (294 atoms): 989 to 1,937 s each on 16 vCPUs (AMD EPYC, Intel Xeon).", "r²SCAN relaxation of the stack in the DFT code, 10 runs (384 atoms): 434 to 1,218 s each on 16 vCPUs (AMD EPYC, Intel Xeon)."]}